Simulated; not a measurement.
{"formula": "La2CuGe", "space_group": "P2_1/m", "property": "magnetic ground state among collinear orders", "method": {"name": "r²SCAN", "program": "dft", "known_error": "On metals with no moment on V to Ni or in an f shell in our tests, it told rightly whether a magnet has a net moment or is an antiferromagnet in 4 of 7, gave moments to 7 of 18 that have no magnetic order, and made weak magnets' moments several times too large. Its competing phases and elements may have used any of our builds. Put on one zero, their energies agreed within 0.13 meV per atom in nine of ten, but about one magnetic run in fifty ended in another state."}, "notes": ["The moments are spins alone, and a site's is that within a sphere whose radius is about 0.4 of its atom's shortest bond.", "A label such as La1 counts that element's sites, in the structure's order.", "r²SCAN can give a metal moments that are too large, or that the real one lacks, and can choose the wrong order."], "caution": "Some of these results are doubtful; see the notes after them.", "structure": {"cell": {"a": 6.211, "b": 4.286, "c": 8.463, "beta": 110.69}, "sites": [["La", "2e", 0.2124, 0.25, 0.4098], ["La", "2e", 0.2233, 0.25, 0.9454], ["Cu", "2e", 0.5944, 0.25, 0.7718], ["Ge", "2e", 0.6595, 0.25, 0.2945]], "relaxed_in": "r²SCAN", "starting_structure": "a calculated one from the Alexandria database"}, "values": {"magnetic_order": "antiferromagnetic", "kind_of_order_is_decided_in_this_method": false, "net_moment_μB_per_formula_unit": 0.0, "site_moments_μB": {"La1": [0.05, -0.05], "La2": [0.16, -0.16]}, "list_of_orders": [{"order": "parallel spins", "energy_meV_per_magnetic_atom": 0}, {"order": "the ground state's order (spins opposed in all of the La2–La2 pairs at 7.37 Å)", "energy_meV_per_magnetic_atom": 1.0}, {"order": "no moments", "energy_meV_per_magnetic_atom": 33}]}, "ground_state": {"method": "r²SCAN", "program": "dft", "energy_above_hull_meV_per_atom": 71}, "notes_on_the_results": {"notes": ["By their coarse meshes of k-points, the list's energies can be several meV off.", "The magnetic order is undecided, since the lowest states are too close to rank with confidence. One of them has a net moment of 0.6 μB per formula unit, and the values are for another. Spins are parallel out to 7.19 Å, and opposed in all of the La2–La2 pairs at 7.37 Å and in none at 7.55 Å.", "This is the lowest state found from 11 collinear starts. The list's distances and energies, per magnetic atom, are from rougher runs with fewer k-points, on the structure relaxed from parallel spins. With the full k-points, and relaxed only where that promised a gain, this state lies 1.7 meV per magnetic atom below parallel spins. Relaxing this order promised next to no gain, so its structure is the one to which the parallel start relaxed. The atoms that count as magnetic here are half of the La."]}}